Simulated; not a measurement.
{"formula": "Zr2P", "space_group": "Cmmm", "property": "Bader charges", "method": {"name": "r²SCAN, with Bader's analysis of the density", "program": "our DFT code", "known_error": "In our tests on over 100 crystals, our DFT code's and VASP's mean charges of an element differed by 0.01 e in the median, and by about 0.3 e at most, in perchlorates, where our DFT code's match a calculation with all the electrons."}, "notes": ["Sites are numbered by element in the order of the structure's list, and are given only where an element's atoms differ by 0.05 e or more.", "A Bader charge is not an oxidation state: in a salt it's usually smaller, and in an alloy it also counts how the atoms share the space.", "Our own script averages the atoms' charges, and gives any maximum of the density on a bond between two like atoms of a non-metal or metalloid to those atoms.", "Electrons between the atoms, as in an electride, count as an atom's unless the density has a maximum there."], "structure": {"cell": {"a": 19.122, "b": 29.575, "c": 3.633}, "sites": [["Zr", "4e", 0.25, 0.25, 0], ["Zr", "4g", 0.1065, 0, 0], ["Zr", "4g", 0.3836, 0, 0], ["Zr", "4h", 0.25, 0, 0.5], ["Zr", "4i", 0, 0.2216, 0], ["Zr", "4j", 0, 0.058, 0.5], ["Zr", "4j", 0, 0.3085, 0.5], ["Zr", "4j", 0, 0.4485, 0.5], ["Zr", "8p", 0.0806, 0.3815, 0], ["Zr", "8p", 0.0896, 0.1216, 0], ["Zr", "8p", 0.2476, 0.0828, 0], ["Zr", "8q", 0.1297, 0.2166, 0.5], ["Zr", "8q", 0.1891, 0.3304, 0.5], ["P", "4j", 0, 0.1557, 0.5], ["P", "8p", 0.107, 0.2855, 0], ["P", "8p", 0.2056, 0.1672, 0], ["P", "8q", 0.1444, 0.0631, 0.5], ["P", "8q", 0.1502, 0.431, 0.5]], "relaxed_in": "r²SCAN", "starting_structure": "a calculated one from the Materials Project"}, "values": {"mean_charges_e": {"Zr": 0.98, "P": -1.96}, "charges_of_unlike_sites_e": {"Zr1": 0.87, "Zr2": 1.11, "Zr3": 0.98, "Zr4": 0.83, "Zr5": 0.86, "Zr6": 0.7, "Zr7": 0.96, "Zr8": 0.44, "Zr9": 0.59, "Zr10": 1.28, "Zr11": 1.29, "Zr12": 1.1, "Zr13": 1.18, "P1": -2.03, "P2": -1.97, "P3": -1.88, "P4": -1.92, "P5": -2.03}, "mean_basin_volumes_Å3": {"Zr": 17.2, "P": 22.7}}, "ground_state": {"method": "r²SCAN", "program": "our DFT code", "energy_above_hull_meV_per_atom": 6, "magnetic_order": "none"}, "run_times": {"this_property": ["Our DFT code, r²SCAN single point with Bader charges (54 atoms, 88 k-points): 93 s on 16 vCPUs (AMD EPYC)."]}}